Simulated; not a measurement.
{"formula": "RbY(TeO3)2", "space_group": "Pnma", "property": "dielectric response", "method": {"name": "r²SCAN perturbation theory, at 0 K", "program": "dft", "known_error": "In our tests against measurements, in r²SCAN, electronic permittivities of main-group and closed-shell compounds were typically 4% too high (65 crystals), and static ones under 20 were 4% off (85, mostly measured at room temperature)."}, "notes": ["The indices and the reflectance, at normal incidence, hold well below the gap and above the vibrations, and the polarisability is by Clausius and Mossotti's relation. A single permittivity is a mean over directions, and the single index and the reflectance follow from the mean electronic permittivity. The principal indices are listed lowest first, and the birefringence is their spread.", "Tensors have x along a and y in the plane of a and b, and a Born tensor is that of the atom at its site's listed position, with a row for each direction of the field. An element's sites are numbered in the structure's order.", "The listed frequencies are harmonic, at Γ and transverse, with each degenerate set given once. Stability away from Γ wasn't calculated.", "The values leave out spin–orbit coupling.", "The remaining notes are on the crystal's structure and ground state.", "The gap in r²SCAN is typically 20 to 30% too narrow, by our tests."], "structure": {"cell": {"a": 13.821, "b": 6.062, "c": 8.679}, "sites": [["Rb", "4c", 0.1338, 0.25, 0.0045], ["Y", "4c", 0.4073, 0.25, 0.7875], ["Te", "4c", 0.1954, 0.25, 0.506], ["Te", "4c", 0.4232, 0.25, 0.2165], ["O", "4c", 0.3273, 0.25, 0.5571], ["O", "4c", 0.4778, 0.25, 0.0203], ["O", "8d", 0.0081, 0.5143, 0.8003], ["O", "8d", 0.1985, 0.0131, 0.3691]], "relaxed_in": "r²SCAN", "starting_structure": "a measured one from the Crystallography Open Database"}, "values": {"static_permittivity": 8.85, "electronic_permittivity": 3.32, "ionic_permittivity": 5.53, "refractive_index": 1.82, "principal_refractive_indices": [1.791, 1.795, 1.877], "birefringence": 0.086, "reflectance_below_the_gap": 0.085, "electronic_polarisability_Å3_per_formula_unit": 18.9, "static_permittivity_tensor": [[7.51, 0, 0], [0, 10.0, 0], [0, 0, 9.02]], "electronic_permittivity_tensor": [[3.21, 0, 0], [0, 3.52, 0], [0, 0, 3.22]], "born_charges_e": [{"site": "Rb", "mean": 1.28, "tensor": [[1.25, 0, 0], [0, 1.28, 0], [-0.02, 0, 1.32]]}, {"site": "Y", "mean": 4.28, "tensor": [[3.89, 0, 0.41], [0, 4.9, 0], [0.44, 0, 4.06]]}, {"site": "Te1", "mean": 2.83, "tensor": [[3.37, 0, 0.57], [0, 3.01, 0], [0.84, 0, 2.09]]}, {"site": "Te2", "mean": 2.79, "tensor": [[2.06, 0, -0.11], [0, 3.2, 0], [-0.27, 0, 3.09]]}, {"site": "O1", "mean": -2.04, "tensor": [[-2.76, 0, -0.6], [0, -1.13, 0], [-1.17, 0, -2.22]]}, {"site": "O2", "mean": -1.79, "tensor": [[-1.61, 0, -0.18], [0, -1.0, 0], [0.39, 0, -2.75]]}, {"site": "O3", "mean": -1.85, "tensor": [[-1.68, -0.61, -0.04], [-1.17, -2.58, 0.19], [0.24, 0.29, -1.31]]}, {"site": "O4", "mean": -1.82, "tensor": [[-1.42, -0.57, -0.24], [-0.41, -2.56, -1.08], [-0.06, -0.6, -1.49]]}], "infrared_active_frequencies_cm-1": [45, 56, 68, 69, 73, 83, 84, 90, 100, 103, 103, 106, 115, 152, 164, 165, 167, 184, 193, 195, 232, 251, 253, 265, 268, 309, 314, 318, 339, 340, 345, 374, 405, 423, 431, 682, 689, 690, 700, 724, 752, 789, 798, 804, 804], "permittivity_that_each_adds": [0.0, 0.68, 0.31, 0.4, 0.03, 0.11, 0.16, 0.03, 0.02, 0.05, 0.02, 0.03, 0.03, 0.05, 0.54, 0.02, 0.13, 0.0, 0.23, 0.06, 0.56, 0.0, 0.16, 0.38, 0.14, 0.02, 0.11, 0.0, 0.06, 0.08, 0.0, 0.33, 0.09, 0.0, 0.01, 0.11, 0.1, 0.36, 0.0, 0.03, 0.02, 0.02, 0.03, 0.0, 0.0], "other_optical_frequencies_cm-1": [33, 46, 49, 51, 56, 57, 59, 63, 74, 75, 79, 86, 87, 88, 88, 90, 94, 99, 100, 104, 108, 108, 118, 120, 134, 136, 137, 149, 160, 163, 168, 182, 184, 185, 200, 201, 216, 223, 246, 261, 265, 265, 280, 287, 300, 310, 315, 332, 336, 346, 349, 353, 356, 357, 380, 400, 416, 424, 684, 689, 692, 696, 702, 703, 703, 714, 714, 741, 769, 781, 806, 810], "highest_polar_longitudinal_frequency_cm-1": 822}, "ground_state": {"method": "r²SCAN", "program": "dft", "energy_above_hull_meV_per_atom": 0, "magnetic_order": "none"}, "notes_on_the_results": {"notes": ["Of the 5.53 that the ions add to the mean permittivity, 0.68 comes from the vibration at 56 cm⁻¹ (kinetic energy 68% Te and 25% O), 0.56 from that at 232 cm⁻¹ (55% O and 38% Y) and 0.54 from that at 164 cm⁻¹ (63% O, 24% Y and 14% Te). The polar vibrations' mean frequency, weighted by what each adds and taken over inverse squares, is 106 cm⁻¹.", "The lowest optical vibration's kinetic energy is 62% Te, 18% O and 14% Rb, and the highest one's 93% O.", "The structure's symmetry forbids piezoelectricity."]}, "run_times": {"this_property": ["r²SCAN DFPT Γ-point phonons, permittivity and Born charges with their ground state (40 atoms, 12 k-points, further k-points of its own for the field's response): 3.4 min on 16 vCPUs (Intel Xeon)."]}}